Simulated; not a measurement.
{"formula": "Ta2V3Ga", "space_group": "R-3m", "property": "plasma frequency and Fermi velocity", "method": {"name": "r²SCAN", "program": "The DFT code and BoltzTraP2 26.3.1", "known_error": "In our tests on 28 metals, its plasma frequencies missed the measured ones by 13% in the median and were mostly too high, most of all in the magnets Fe and FeSn, at 1.7 and 2.6 times the measured."}, "notes": ["BoltzTraP2 interpolated the bands from 1834 irreducible k-points. The sums over the Fermi surface are at 300 K, without spin–orbit coupling. The plasma frequency is Drude's, unscreened. All electrons are taken to have one mean free path λ, which isn't calculated. Correlations that make electrons heavier are left out."], "structure": {"cell": {"a": 4.903, "c": 12.896}, "sites": [["Ta", "6c", 0, 0, 0.3748], ["V", "9d", 0.5, 0, 0.5], ["Ga", "3a", 0, 0, 0]], "relaxed_in": "r²SCAN", "starting_structure": "a calculated one from the Alexandria database"}, "values": {"plasma_frequency_eV": 3.8, "rms_fermi_velocity_1e5_m_per_s": 2.9, "resistivity_times_mean_free_path_1e-16_ohm_m2": 10.4, "lowest_plasma_frequency_eV": 3.71, "highest_plasma_frequency_eV": 3.85, "resistivity_times_mean_free_path_along_best_axis_1e-16_ohm_m2": 9.92, "resistivity_times_mean_free_path_along_worst_axis_1e-16_ohm_m2": 11.7}, "ground_state": {"method": "r²SCAN", "program": "dft", "energy_above_hull_meV_per_atom": 41, "magnetic_order": "none"}, "notes_on_the_results": {"notes": ["The plasma frequency is 3.85 eV in the ab plane and 3.71 along c, with a root mean square of 3.80. On their own k-mesh, these sums have 0.98 states per eV and atom at the Fermi level.", "The resistivity times λ is 9.92 × 10⁻¹⁶ Ω m² in the ab plane and 11.7 along c, with a harmonic mean of 10.4."]}, "run_times": {"this_property": ["r²SCAN single point with band energies, 5 runs (6 atoms, 8×8×8 k-mesh): from 10 s (bands at 111 k-points) to 24 s (bands at 320 k-points) on 4 vCPUs (AMD EPYC), summing to 85 s.", "r²SCAN single point with band energies, 2 runs (6 atoms, 8×8×8 k-mesh): 9 s (bands at 670 k-points) and 16 s (bands at 1,834 k-points) on 16 vCPUs (AMD EPYC).", "BoltzTraP2, band interpolation and Boltzmann transport, 4 runs (6 atoms, 5 bands): from 6 s (111 irreducible k-points) to 27 s (1,834 irreducible k-points) on 4 vCPUs (AMD EPYC), summing to 46 s.", "Together these used 15 vCPU-minutes."]}}